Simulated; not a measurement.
{"formula": "LaWN3", "space_group": "R3m", "property": "relaxed structure and formation energy", "method": {"name": "r²SCAN", "program": "our DFT code", "known_error": "On compounds other than oxides and halides in our tests, it missed measured formation enthalpies by 0.06 eV per atom and volumes by 1.6% on average. Its competing phases and elements may have used any of our builds. Put on one zero, their energies agreed within 0.13 meV per atom in nine of ten, but about one magnetic run in fifty ended in another state."}, "notes": ["A learned potential took the relaxation's first steps, and DFT finished it. No distortion of lower symmetry was looked for, except any that an order of spins or orbitals brings, so the crystal may be unstable against one.", "The values with spin–orbit coupling rest on a further run, with no atom moved. All the others leave it out. In our tests on six compounds, our DFT code and VASP differed by 0.01 eV per atom on average in the coupling's effect on the formation energy.", "The hull is built from a list of measured and predicted phases of these elements, in the same method. Most of those were relaxed by a learned potential and then loosely by DFT, which in a few left the potential's cell as it was.", "In our tests the cohesive energies of 22 transition metals missed by 0.4 eV per atom on average, and a compound carries its elements' errors in proportion.", "The formation energy is relative to double hcp La, bcc W and N₂ molecules.", "With spin–orbit coupling a gap in r²SCAN is usually too narrow, so it needn't be nearer the real one than the gap without."], "structure": {"cell": {"a": 5.669, "c": 7.03}, "sites": [["La", "3a", 0, 0, 0], ["W", "3a", 0, 0, 0.4986], ["N", "9b", 0.1644, 0.8356, 0.2882]], "relaxed_in": "r²SCAN", "before_relaxation": {"source": "a calculated one from the Materials Project", "space_group": "R3m", "cell": {"a": 5.703, "c": 7.063}, "sites": [["La", "3a", 0, 0, 0], ["W", "3a", 0, 0, 0.4946], ["N", "9b", 0.1637, 0.8363, 0.2858]]}}, "values": {"formation_energy_eV_per_atom": -1.203, "energy_above_hull_meV_per_atom": 17, "cohesive_energy_eV_per_atom": 6.46, "band_gap_eV": 1.01, "gap_is_direct": false, "least_direct_gap_eV": 2.13, "density_g_per_cm3": 9.29, "volume_Å3_per_atom": 13.05, "magnetic_order": "none", "formation_energy_with_spin_orbit_eV_per_atom": -1.192, "band_gap_with_spin_orbit_eV": 0.9, "least_direct_gap_with_spin_orbit_eV": 1.94, "dimensions_of_bonding": 3, "is_polar": true, "nearest_neighbours_Å": {"W–N": 1.87, "La–N": 2.59}, "neighbours": {"La": "12 N (3 at 2.59, 6 at 2.85 and 3 at 3.14 Å), 8 W at 3.47 to 3.52 Å and 6 La at 4.03 Å [LaN₁₂ cuboctahedron]", "W": "6 N (3 at 1.87 and 3 at 2.19 Å) and 8 La at 3.47 to 3.52 Å [WN₆ octahedron, uneven bonds, angles 79 to 100°]", "N": "2 W at 1.87 and 2.19 Å (165° apart) and 4 La (1 at 2.59, 2 at 2.85 and 1 at 3.14 Å)"}, "lowest_mixture_of_other_formulas": [{"formula": "La2WN4", "space_group": "Fddd", "share_of_atoms": 0.7, "formation_energy_eV_per_atom": -1.408, "structure_is_by_analogy": true}, {"formula": "W2N3", "space_group": "Cm", "share_of_atoms": 0.25, "formation_energy_eV_per_atom": -0.562, "structure_is_from": "the Materials Project"}, {"formula": "N2", "space_group": "Pa-3", "share_of_atoms": 0.05, "formation_energy_eV_per_atom": -0.016, "structure_is_from": "the Materials Project"}], "energy_above_that_mixture_meV_per_atom": -76}, "measured": ["Measured on LaWN3 (R3c): band gap 1.2 eV (powder).", "Measured on LaWN3 (R3c): smallest direct gap 2.2 eV (powder)."], "notes_on_the_results": {"notes": ["Through its 12 N, La shares faces with 6 La and 8 W, and corners with 12 La. Through its 6 N, W shares faces with 8 La, and corners with 6 W (W–N–W 165°).", "The crystal lies 17 meV per atom above another structure of this formula, one from the Materials Project in space group R3c. That structure has a formation energy of −1.220 eV per atom and 13.0 Å³ per atom, and is listed with 10 atoms in its primitive cell. On its own mesh of k-points, that structure's gap is 1.5 eV in r²SCAN.", "No moments survive from a start with parallel spins.", "The band gap is indirect, from the zone-boundary point k = (0, 0, 1.5) to a point near k = (0.2, 0, 0.06). The least direct gap lies at a point near k = (0, 0.23, 0.04). Here k is in the reciprocal axes of the conventional cell.", "At its size, the gap in r²SCAN is typically 20 to 40% too narrow, by our tests, and can be under half the real one."]}, "run_times": {"relaxation_and_ground_state": ["The learned potential PET-MAD, first guess at the structure, which DFT may not use (5 atoms): 12 s on 4 vCPUs (AMD EPYC).", "Our DFT code, r²SCAN single point, 3 runs (5 atoms): from 5 s (108 k-points) to 8 s (9×9×9 k-mesh) on 4 vCPUs (AMD EPYC), summing to 20 s.", "Our DFT code, r²SCAN relaxation (5 atoms, 128 k-points, 4 steps): 8 s on 4 vCPUs (AMD EPYC).", "Our DFT code, r²SCAN single point with band energies, 3 runs (5 atoms, 128 k-points): from 7 s (bands at 100 k-points) to 7 s (bands at 24 k-points) on 4 vCPUs (AMD EPYC), summing to 21 s.", "Our DFT code, r²SCAN+SOC single point with band energies, 2 runs (5 atoms, 108 k-points): 8 s (bands at 11 k-points) and 11 s (with a search for the band edges over many further k-points) on 4 vCPUs (AMD EPYC).", "Together these used 5.3 vCPU-minutes."]}}